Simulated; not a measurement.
{"formula": "Na6MgF8", "space_group": "Fm-3m", "property": "electric field gradients and quadrupole couplings", "method": {"name": "r²SCAN", "program": "dft", "known_error": "In our tests on 74 crystals, 83 quadrupole couplings of various elements lay typically 10% from the measured ones, and within 25% four times in five, though small ones can be far off."}, "notes": ["The gradients are for atoms at rest. Vzz is the tensor's principal value of largest size. A coupling is the size of eQVzz/h, for the isotope's tabulated quadrupole moment Q (Stone, IAEA, INDC(NDS)-0833, 2021). A site's number counts its element's sites in the structure's order.", "The remaining notes are on the crystal's structure and ground state.", "The gap of a halide in r²SCAN is typically 25 to 35% too narrow, by our tests."], "structure": {"cell": {"a": 9.148}, "sites": [["Na", "24d", 0, 0.25, 0.25], ["Mg", "4a", 0, 0, 0], ["F", "8c", 0.25, 0.25, 0.25], ["F", "24e", 0.2176, 0, 0]], "relaxed_in": "r²SCAN", "starting_structure": "a calculated one, made by putting other elements into a structure from the Materials Project or the Crystallography Open Database and relaxing it with the learned potential PET-OMat"}, "values": {"sites": {"Na": {"Vzz_1e21_V_per_m2": 0.67, "asymmetry": 0.62, "Vzz_axis": "along ⟨110⟩", "isotope": "23Na", "quadrupole_coupling_size_MHz": 1.68, "highest_NQR_line_MHz": 0.893}, "Mg": {"Vzz_1e21_V_per_m2": 0.0}, "F1": {"Vzz_1e21_V_per_m2": 0.0}, "F2": {"Vzz_1e21_V_per_m2": 1.25, "asymmetry": 0.0}}}, "ground_state": {"method": "r²SCAN", "program": "dft", "energy_above_hull_meV_per_atom": 9, "magnetic_order": "none"}, "run_times": {"this_property": ["r²SCAN single point with electric field gradients (15 atoms, 6×6×6 k-mesh): 6 s on 4 vCPUs (Intel Xeon)."]}}